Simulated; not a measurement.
{"formula": "CuMoTeO6", "space_group": "P-42_1m", "property": "phonon spectrum", "method": {"name": "harmonic phonons by finite displacements in r²SCAN+rVV10", "program": "Our DFT code for the forces and phonopy 4.13 for the interpolation, with our own scripts for the force constants and sums", "known_error": "In our tests of r²SCAN, 11 of 136 crystals with a measured structure had an imaginary mode, and in 7 crystals whose lowest mode was at 20i to 73i cm⁻¹, VASP's lay within 9 cm⁻¹ of it."}, "notes": ["The force constants are from frozen waves at 6 distinct wavevectors, on a superlattice that is at least 10 Å across.", "The LO–TO splitting is from Born charges and ε∞ found by perturbation theory in our DFT code with PBEsol+U, on the crystal as relaxed in PBEsol+U, with a U of 7 eV on Cu and 4.38 eV on Mo, so the longitudinal modes and the highest frequency are less sure than the rest.", "The optical frequencies at Γ are without the shift of the longitudinal modes.", "The zone's boundary is listed only where a wave doubles the cell.", "The dispersion's lines are in the reciprocal axes of the conventional cell, and run from Γ up to the wave that doubles the primitive cell. A point with * is interpolated, which is least sure for the lowest branches, and can make a real mode imaginary. At ζ = 0 the longitudinal modes have their shift for that direction.", "A negative frequency is an imaginary one.", "The values leave out spin–orbit coupling.", "The remaining notes are on the crystal's structure and ground state.", "r²SCAN binds monovalent Cu in oxides too weakly against divalent Cu and the metal, by about 0.1 eV for each Cu atom in our test against measurement. So it makes Cu₂O unstable against CuO and Cu, though the real one is stable.", "Without a U, the gap in r²SCAN+rVV10 of a compound with moments on an open d shell can be several times too narrow.", "r²SCAN+rVV10 can choose the wrong magnetic order, or give one to a crystal that really has none."], "caution": "Some of these results are doubtful; see the notes after them.", "structure": {"cell": {"a": 5.132, "c": 8.762}, "sites": [["Cu", "2a", 0, 0, 0], ["Mo", "2c", 0, 0.5, 0.3166], ["Te", "2c", 0, 0.5, 0.7584], ["O", "4e", 0.191, 0.691, 0.4317], ["O", "4e", 0.2827, 0.7827, 0.792], ["O", "4e", 0.3032, 0.8032, 0.0948]], "relaxed_in": "r²SCAN+rVV10", "starting_structure": "a calculated one from the Open Quantum Materials Database"}, "values": {"has_imaginary_modes": true, "most_imaginary_frequency_cm-1": -95, "most_imaginary_at": "Γ", "highest_frequency_cm-1": 977, "optical_frequencies_at_gamma_cm-1": [-95, -26, -26, 96, 96, 97, 101, 103, 124, 124, 141, 151, 152, 152, 167, 167, 174, 193, 193, 238, 238, 248, 248, 277, 302, 306, 306, 306, 314, 341, 341, 349, 369, 388, 389, 389, 419, 466, 495, 570, 570, 618, 660, 660, 670, 784, 807, 902, 902, 964, 968], "highest_longitudinal_frequency_at_gamma_cm-1": 975, "frequencies_at_zone_boundary_cm-1": {"Z": [-87, -30, -30, 28, 28, 55, 64, 75, 75, 98, 115, 142, 142, 153, 156, 156, 161, 165, 165, 187, 187, 187, 237, 237, 253, 253, 273, 298, 298, 312, 315, 322, 347, 347, 357, 369, 388, 388, 393, 416, 467, 495, 570, 570, 660, 660, 669, 671, 808, 812, 902, 902, 968, 977], "M": [-82, -82, 83, 83, 83, 83, 98, 98, 125, 125, 126, 126, 128, 128, 148, 148, 156, 156, 174, 174, 187, 187, 224, 224, 266, 266, 297, 297, 309, 309, 330, 330, 341, 341, 346, 346, 396, 396, 431, 431, 445, 445, 585, 585, 621, 621, 676, 676, 817, 817, 913, 913, 965, 965], "A": [-81, -81, 80, 80, 85, 85, 93, 93, 123, 123, 128, 128, 133, 133, 142, 142, 156, 156, 176, 176, 187, 187, 224, 224, 272, 272, 297, 297, 313, 313, 315, 315, 343, 343, 351, 351, 396, 396, 426, 426, 445, 445, 585, 585, 624, 624, 676, 676, 816, 816, 913, 913, 965, 965], "R": [-68, -68, 61, 61, 88, 88, 95, 95, 108, 108, 129, 129, 155, 155, 162, 162, 165, 165, 180, 180, 210, 210, 217, 217, 255, 255, 296, 296, 305, 305, 328, 328, 330, 330, 364, 364, 386, 386, 449, 449, 463, 463, 580, 580, 629, 629, 736, 736, 778, 778, 929, 929, 964, 964], "X": [-68, -68, 56, 56, 84, 84, 94, 94, 117, 117, 134, 134, 137, 137, 162, 162, 174, 174, 182, 182, 212, 212, 217, 217, 253, 253, 297, 297, 312, 312, 321, 321, 330, 330, 366, 366, 383, 383, 451, 451, 464, 464, 580, 580, 627, 627, 734, 734, 780, 780, 931, 931, 963, 963]}, "dispersion_cm-1": {"(ζ, 0, 0)": {"ζ = 0": [-95, -26, -19, 0, 0, 0, 96, 97, 97, 101, 103, 124, 129, 141, 151, 152, 152, 167, 167, 174, 193, 194, 238, 239, 248, 277, 296, 302, 306, 306, 306, 314, 341, 349, 349, 369, 388, 389, 419, 465, 466, 495, 569, 570, 618, 660, 670, 747, 784, 807, 902, 938, 964, 968], "ζ = 1/4*": [-93, 14, 46, 48, 66, 79, 99, 99, 104, 112, 116, 123, 125, 133, 145, 149, 159, 166, 176, 186, 202, 203, 231, 232, 265, 276, 286, 288, 299, 305, 315, 322, 344, 345, 357, 371, 382, 396, 418, 455, 470, 484, 574, 576, 615, 654, 691, 749, 782, 794, 913, 939, 963, 966], "ζ = 1/2": [-68, -68, 56, 56, 84, 84, 94, 94, 117, 117, 134, 134, 137, 137, 162, 162, 174, 174, 182, 182, 212, 212, 217, 217, 253, 253, 297, 297, 312, 312, 321, 321, 330, 330, 366, 366, 383, 383, 451, 451, 464, 464, 580, 580, 627, 627, 734, 734, 780, 780, 931, 931, 963, 963]}, "(ζ, ζ, 0)": {"ζ = 0": [-95, -26, -19, 0, 0, 0, 96, 97, 97, 101, 103, 124, 129, 141, 151, 152, 152, 167, 167, 174, 193, 194, 238, 239, 248, 277, 296, 302, 306, 306, 306, 314, 341, 349, 349, 369, 388, 389, 419, 465, 466, 495, 569, 570, 618, 660, 670, 747, 784, 807, 902, 938, 964, 968], "ζ = 1/4*": [-92, -17, 63, 63, 83, 85, 91, 97, 105, 115, 121, 127, 128, 137, 141, 152, 157, 170, 175, 191, 194, 212, 216, 238, 263, 266, 293, 294, 304, 305, 313, 329, 333, 335, 349, 371, 396, 397, 415, 447, 461, 473, 577, 579, 621, 644, 672, 729, 798, 812, 908, 938, 960, 969], "ζ = 1/2": [-82, -82, 83, 83, 83, 83, 98, 98, 125, 125, 126, 126, 128, 128, 148, 148, 156, 156, 174, 174, 187, 187, 224, 224, 266, 266, 297, 297, 309, 309, 330, 330, 341, 341, 346, 346, 396, 396, 431, 431, 445, 445, 585, 585, 621, 621, 676, 676, 817, 817, 913, 913, 965, 965]}, "(0, 0, ζ)": {"ζ = 0": [-95, -26, -26, 0, 0, 0, 96, 96, 97, 101, 124, 124, 129, 141, 151, 152, 152, 167, 167, 189, 193, 193, 238, 238, 248, 248, 277, 302, 306, 306, 314, 338, 341, 341, 349, 370, 388, 389, 389, 420, 466, 495, 569, 569, 660, 660, 669, 670, 807, 808, 902, 902, 968, 975], "ζ = 1/4*": [-92, -28, -28, 18, 18, 35, 82, 84, 84, 99, 122, 134, 134, 152, 153, 154, 154, 166, 166, 188, 190, 190, 238, 238, 250, 250, 275, 302, 302, 306, 315, 330, 344, 344, 354, 369, 389, 389, 390, 418, 467, 495, 570, 570, 660, 660, 669, 670, 807, 810, 902, 902, 968, 976], "ζ = 1/2": [-87, -30, -30, 28, 28, 55, 64, 75, 75, 98, 115, 142, 142, 153, 156, 156, 161, 165, 165, 187, 187, 187, 237, 237, 253, 253, 273, 298, 298, 312, 315, 322, 347, 347, 357, 369, 388, 388, 393, 416, 467, 495, 570, 570, 660, 660, 669, 671, 808, 812, 902, 902, 968, 977]}}, "density_of_states": {"bin_width_cm-1": 50, "percent_of_modes": [2, 10, 13, 11, 5, 8, 12, 5, 4, 4, 0, 4, 3, 2, 2, 2, 2, 0, 4, 4], "percent_imaginary": 3.2}, "mean_frequency_cm-1": null, "zero_point_energy_meV_per_atom": null, "vibrational_entropy_J_per_K_mol_atoms": null, "isochoric_heat_capacity_J_per_K_mol_atoms": null}, "ground_state": {"method": "r²SCAN+rVV10", "program": "our DFT code", "energy_above_hull_meV_per_atom": 64, "magnetic_order": "ferromagnetic", "kind_of_order_is_decided_in_this_method": false}, "notes_on_the_results": {"notes": ["There are imaginary modes at 6 of the 6 wavevectors that were calculated. The lowest calculated mode is 95i cm⁻¹ at Γ. It has 77% of its kinetic energy on Cu and 23% on O. Cu moves furthest. So the crystal would distort at 0 K, unless zero-point motion prevents it. Heat can make such a structure stable, which harmonic phonons can't show.", "The sums over the modes don't count as values, since they need every mode to be real. With every imaginary mode, which is 3.2% of all, taken as a real one of the same size, the sums over the zone give a mean frequency of 347 cm⁻¹, a zero-point energy of 64.5 meV per atom, and at 298 K an entropy of 23.1 and a heat capacity of 19.3 J/(K·mol of atoms). The lowest gap in the spectrum runs from 495 to 569 cm⁻¹.", "The forces are those of its calculated ferromagnetic order at 0 K.", "The remaining notes are on the crystal's structure and ground state.", "The magnetic order is undecided, since the lowest states are too close to rank with confidence."]}, "run_times": {"this_property": ["Our DFT code, r²SCAN+rVV10 single point, 74 runs (spin-polarised): from 38 s (18 atoms, 256 k-points) to 5.5 min (36 atoms, 128 k-points) on 16 vCPUs, summing to 3.6 h.", "Our DFT code, PBEsol+U single point, 4 runs (18 atoms, spin-polarised): from 16 s (36 k-points, light settings) to 22 s (75 k-points) on 4 vCPUs (Intel Xeon), summing to 75 s.", "Our DFT code, PBEsol+U search for the lowest filling of the orbitals, 2 runs (18 atoms, 18 k-points, spin-polarised, light settings): 20 to 71 s each on 4 vCPUs (Intel Xeon).", "Our DFT code, PBEsol+U relaxation, 2 runs (18 atoms, spin-polarised): 14 s (75 k-points, 9 steps) and 23 s (150 k-points, 2 steps) on 16 vCPUs.", "Our DFT code, PBEsol+U single point with band energies (18 atoms, 150 k-points, bands at 49 k-points, spin-polarised): 29 s on 16 vCPUs (Intel Xeon).", "Our DFT code, PBEsol+U single point with band energies (18 atoms, 150 k-points, bands at 20 k-points, spin-polarised): 62 s on 4 vCPUs (Intel Xeon).", "Our DFT code, PBEsol+U DFPT permittivity and Born charges with their ground state (18 atoms, 100 k-points, further k-points of its own for the field's response, spin-polarised): 87 s on 16 vCPUs (Intel Xeon).", "phonopy, phonon spectrum and thermal properties from given force constants (18 atoms): 4 s on 4 vCPUs (AMD EPYC).", "phonopy, phonon density of states from given force constants (18 atoms): 2 s on 4 vCPUs (AMD EPYC).", "phonopy, phonon dispersion from given force constants (18 atoms): 2 s on 4 vCPUs (AMD EPYC).", "Together these used 59 vCPU-hours."]}}